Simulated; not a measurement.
{"formula": "SrAg5Zn7", "space_group": "Imm2", "property": "orbital make-up of the electronic states", "method": {"name": "r²SCAN, with Löwdin's projections of the states", "program": "our DFT code", "known_error": "In our tests on 61 crystals, our DFT code and VASP agreed within 0.05 eV on a centre and 1 point on a share nine times in ten, but another choice of orbitals often changes a share by 10 to 60% of itself, and typically moves a centre by 0.1 eV, or by 0.3 for an early metal's d and 0.7 for a metal's p."}, "notes": ["Our DFT code projects the states on free atoms' orbitals, made orthogonal by Löwdin's method, and our own script averages over energy, so counts and shares are approximate.", "A shell's centre is the mean energy of the middle 80% of its filled states, over all its element's atoms, and its marks are the means around their 10% and 90% points. Its count includes its share of the bonds, so a formally empty shell has one too.", "In our tests against measurement (in arXiv:1505.05245 and arXiv:2007.11150), r²SCAN put the d states of Zn and Cd 1.6 to 3.2 eV too high.", "Energies are from the Fermi level, and states are counted down to −12 eV, or −17 for Zn 3d. A shell may have gaps between its marks, so its centre is a mean and needn't be a level. Weight in a distant band can pull a mark far out, and the centre too.", "Densities of states are of both spins, and are converged to about 5%, except beside narrow peaks and in dips. Those at the Fermi level are averaged over about 0.1 eV, so beside a steep edge they take in its tail.", "The empty d shell of Sr is projected on for the shares, and not for the counts.", "The d shell of Sr is wide enough to take in part of the neighbours' states, so its weight at the Fermi level can be too high."], "caution": "Some of these results are doubtful; see the notes after them.", "values": {"filled_shells": {"Ag 4d": {"electrons_per_atom": 9.9, "centre_eV": -5.28, "lower_mark_eV": -6.7, "upper_mark_eV": -4.2}, "Zn 3d": {"electrons_per_atom": 10.0, "centre_eV": -7.55, "lower_mark_eV": -8.0, "upper_mark_eV": -6.9}}, "states_at_the_fermi_level_per_eV_per_atom": 0.39, "mean_states_per_eV_per_atom_in_ranges_from_the_fermi_level": {"−1.5 to 0 eV": 0.32, "−0.3 to 0 eV": 0.38, "0 to 0.3 eV": 0.43, "0 to 1.5 eV": 0.32}, "shares_at_the_fermi_level_percent": {"Sr 4d": 19, "Ag 4d": 5, "Zn 3d": 1, "the rest": 76}, "states_at_the_fermi_level_per_eV_per_atom_of_its_element": {"Sr 4d": 0.95, "Ag 4d": 0.048, "Zn 3d": 0.006}}, "structure": {"cell": {"a": 5.484, "b": 9.277, "c": 9.093}, "sites": [["Sr", "2a", 0, 0, 0], ["Ag", "2b", 0, 0.5, 0.2871], ["Ag", "8e", 0.2491, 0.2573, 0.7491], ["Zn", "2a", 0, 0, 0.3612], ["Zn", "2a", 0, 0, 0.6396], ["Zn", "2b", 0, 0.5, 0.7425], ["Zn", "4d", 0, 0.2674, 0.4992], ["Zn", "4d", 0, 0.3602, 0.007]], "relaxed_in": "r²SCAN", "starting_structure": "a calculated one from the Alexandria database"}, "ground_state": {"method": "r²SCAN", "program": "our DFT code", "energy_above_hull_meV_per_atom": 99, "magnetic_order": "none"}, "notes_on_the_results": {"notes": ["Within 1.5 eV of the Fermi level the density of states, per eV and atom and averaged over about 0.1 eV, is highest (0.44) at +0.30 eV. It stays above half of that from −1.63 to +1.28 eV, which reaches beyond those 1.5 eV. Within 1.5 eV of the Fermi level it is lowest (0.19) at the upper end of that range.", "The rest of the states lies in shells that aren't named, such as most elements' outer s, or in no orbital, as between the atoms. At the Fermi level it is so large that the named shells are a poor description. Most metals' empty p shells aren't projected on, so their neighbours' counts and shares take in part of that weight."]}, "run_times": {"this_property": ["Our DFT code, r²SCAN single point with density of states, 2 runs (13 atoms, 8×8×8 k-mesh, 14×14×14 k-mesh for the density of states): 1.7 min each on 16 vCPUs (AMD EPYC).", "Of these, the runs added for the analysis of the shells (methods run: r²SCAN) used 27 vCPU-minutes.", "Of these, the runs added for the analysis of the Fermi level (methods run: r²SCAN) used 27 vCPU-minutes.", "A calculation may also rest on runs that weren't added for it."]}}